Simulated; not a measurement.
{"formula": "Ba6PdCu", "space_group": "P-31c", "property": "electric field gradients and quadrupole couplings", "method": {"name": "r²SCAN", "program": "our DFT code", "known_error": "These runs use our DFT code's usual PAW data, as the ground state did."}, "notes": ["The gradients are for atoms at rest. Vzz is the tensor's principal value of largest size. A coupling is the size of eQVzz/h, for the isotope's tabulated quadrupole moment Q (Stone, IAEA, INDC(NDS)-0833, 2021).", "The gradients are those of the magnetic state, whose order, uneven filling of the orbitals or slight distortion can give a site a gradient or an asymmetry that the structure's symmetry forbids. Where it makes a site's atoms differ, the largest is given. An NQR line leaves out the hyperfine field of that order, which would split it.", "The remaining notes are on the crystal's structure and ground state.", "r²SCAN can give a metal moments that are too large, or that the real one lacks, and can choose the wrong order."], "caution": "Some of these results are doubtful; see the notes after them.", "structure": {"cell": {"a": 7.938, "c": 15.184}, "sites": [["Ba", "12i", 0.0058, 0.3288, 0.123], ["Pd", "2b", 0, 0, 0], ["Cu", "2c", "1/3", "2/3", 0.25]], "relaxed_in": "r²SCAN", "starting_structure": "a calculated one from the Alexandria database"}, "values": {"sites": {"Ba": {"Vzz_1e21_V_per_m2": -7.11, "asymmetry": 0.3, "isotope": "137Ba", "quadrupole_coupling_size_MHz": 40.6, "highest_NQR_line_MHz": 20.6}, "Pd": {"Vzz_1e21_V_per_m2": 0.37, "asymmetry": 0.0, "isotope": "105Pd", "quadrupole_coupling_size_MHz": 5.85, "highest_NQR_line_MHz": 1.76}, "Cu": {"Vzz_1e21_V_per_m2": 0.31, "asymmetry": 0.0, "Vzz_axis": "along c", "isotope": "63Cu", "quadrupole_coupling_size_MHz": 1.67, "highest_NQR_line_MHz": 0.837}}}, "ground_state": {"method": "r²SCAN", "program": "our DFT code", "energy_above_hull_meV_per_atom": null, "magnetic_order": "ferromagnetic", "kind_of_order_is_decided_in_this_method": false}, "notes_on_the_results": {"notes": ["The gradient at Pd is what is left of large parts that cancel. In our repeats of gradients over 0.3 × 10²¹ V/m² that passed our other checks, our DFT code's and VASP's sizes differed by over a quarter at 3 of 36 sites of Pd.", "At Ba and Pd, a coarser mesh of k-points may change the gradient by up to a quarter, or by 0.04 × 10²¹ V/m² where it is small.", "The remaining notes are on the crystal's structure and ground state.", "The magnetic order is undecided, since no order with opposed spins was tried.", "We don't give the energy above the hull, which is in doubt."]}, "run_times": {"this_property": ["Our DFT code, r²SCAN single point with electric field gradients (16 atoms, 320 k-points, spin-polarised): 11 min on 16 vCPUs (Intel Xeon).", "Our DFT code, r²SCAN single point with electric field gradients on a coarser k-mesh as a check (16 atoms, 150 k-points, spin-polarised): 5.4 min on 16 vCPUs (Intel Xeon).", "Together these used 4.4 vCPU-hours."]}}